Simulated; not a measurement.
{"formula": "VIrGe", "space_group": "F-43m", "property": "band gap under pressure", "method": {"name": "r²SCAN, from cells of slightly less and more volume with the shape and atoms relaxed, at 0 K", "program": "dft", "known_error": "In our tests of r²SCAN on nine mostly stiff crystals without moments, the gap's dE/d ln V was on average 1.0 eV from the measured one and its dE/dP 7 meV per GPa, though a soft crystal's error per GPa can be many times that."}, "notes": ["The slopes leave out spin–orbit coupling, which can change them.", "The remaining notes are on the crystal's structure and ground state.", "In an intermetallic compound, boride, carbide or silicide of a transition metal, the gap in r²SCAN can be too wide as well as too narrow."], "caution": "Some of these results are doubtful; see the notes after them.", "structure": {"cell": {"a": 5.797}, "sites": [["V", "4a", 0, 0, 0], ["Ir", "4c", 0.25, 0.25, 0.25], ["Ge", "4b", 0.5, 0.5, 0.5]], "relaxed_in": "r²SCAN", "starting_structure": "a calculated one from the Alexandria database"}, "values": {"gap_slope_with_pressure_meV_per_GPa": -2.9, "gap_slope_with_log_volume_eV": 0.59, "least_direct_gap_slope_with_log_volume_eV": -1.04, "hydrostatic_bulk_modulus_GPa": 205}, "ground_state": {"method": "r²SCAN", "program": "dft", "energy_above_hull_meV_per_atom": 0, "band_gap_eV": 0.55, "band_gap_with_spin_orbit_eV": 0.49, "magnetic_order": "none"}, "notes_on_the_results": {"notes": ["With 2% less and more volume (steps of 0.02 in ln V), and the shape and atoms relaxed, the pressure changes by +4.28 and −3.91 GPa, which is a bulk modulus of 205 GPa.", "The r²SCAN gap changes by −13 meV when squeezed and by +11 meV when stretched, so dE/d ln V is 0.59 eV and dE/dP is −2.9 meV per GPa.", "The least direct gap changes by +20 meV when squeezed and by −21 meV when stretched, so its dE/d ln V is −1.04 eV and its dE/dP is 5.1 meV per GPa.", "A slope of under 1 eV in the volume is within the method's error, so even its sign is unsure."]}, "run_times": {"this_property": ["r²SCAN relaxation in a fixed cell, 3 runs (3 atoms, 9×9×9 k-mesh, 1 step): 5 to 8 s each on 4 vCPUs (AMD EPYC), summing to 20 s.", "r²SCAN single point with band energies, 3 runs (3 atoms, bands at 35 k-points): from 5 s to 7 s (both of those: 432 k-points) on 4 vCPUs (AMD EPYC), summing to 19 s.", "Together these used 2.6 vCPU-minutes."]}}